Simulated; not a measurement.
{"formula": "Mg2ZnAs2", "space_group": "P3m1", "property": "surface energy and band edges", "of": {"face": "(0 0 0 1)", "terminations": ["Mg, with As at 0.93 Å beneath it as cut", "Zn, with As at 0.86 Å beneath it as cut"]}, "method": {"name": "r²SCAN on a slab", "program": "dft"}, "notes": ["The slab's two sides differ, so its energy and stress are their means, and any pair of numbers is in the order of the terminations.", "The slab is bare and stoichiometric. A learned potential (PET-OMat) chose its cut."], "caution": "Some of these results are doubtful; see the notes after them.", "values": {"mean_surface_energy_J_per_m2": null, "ionisation_energy_eV": null, "electron_affinity_eV": null}, "structure": {"cell": {"a": 4.142, "c": 6.735}, "sites": [["Mg", "1a", 0, 0, 0], ["Mg", "1b", "1/3", "2/3", 0.3626], ["Zn", "1c", "2/3", "1/3", 0.7362], ["As", "1a", 0, 0, 0.6083], ["As", "1c", "2/3", "1/3", 0.1384]], "relaxed_in": "r²SCAN", "starting_structure": "a calculated one from the Materials Project", "slab": {"atoms": 15, "thickness_A": 20.2, "surface_cell": {"a": 4.14, "b": 4.14, "gamma": 120.0}}}, "ground_state": {"method": "r²SCAN", "program": "dft", "energy_above_hull_meV_per_atom": 9, "magnetic_order": "none"}, "notes_on_the_results": {"notes": ["As cut, the slab has an electric field inside, from a polar cut or from charge that passes between its sides, and it wasn't relaxed. Another termination of this face needn't have one. Such a field tilts a slab's levels, and makes its energy depend on its thickness. So its figures are unreliable, and none is given as a value.", "The cut breaks 6.7 Mg–As (2.64 Å) and 6.7 Zn–As (2.71 Å) bonds per nm², besides 20.2 Mg–Zn (2.98 Å) contacts, for the two new faces together.", "The remaining notes are on the crystal's structure and ground state.", "At its size, the gap in r²SCAN is typically 20 to 40% too narrow, by our tests, and can be under half the real one."], "on_the_method": {"known_error": "None applies, since it gives no value."}}, "run_times": {"this_property": ["The learned potential PET-OMat, first guess at the structure, which DFT may not use (5 atoms): 9 s on 4 vCPUs (AMD EPYC).", "The learned potential PET-OMat, screening and relaxations of candidate slabs, 4 runs (at most 128 atoms): from 28 s (1 face) to 2.6 min (12 faces) on 16 vCPUs (AMD EPYC), summing to 5.5 min.", "r²SCAN single point, 13 runs: from 18 s (40 atoms, 9 k-points, cell with vacuum) to 2.1 min (60 atoms, 63 k-points, cell with vacuum) on 16 vCPUs (AMD EPYC), summing to 11 min.", "r²SCAN single point, 13 runs: from 5 s (5 atoms, 100 k-points) to 72 s (5 atoms, 2,058 k-points) on 4 vCPUs (AMD EPYC), summing to 5.7 min.", "r²SCAN single point (5 atoms, 120 k-points): 8 s on 4 vCPUs (Intel Xeon Platinum 8488C).", "r²SCAN relaxation in a fixed cell, 6 runs (cell with vacuum): from 18 s (20 atoms, 12 k-points, 5 steps) to 63 s (60 atoms, 6 k-points, 6 steps) on 16 vCPUs (AMD EPYC), summing to 3.7 min.", "r²SCAN single point with band energies, 3 runs (cell with vacuum): from 61 s (30 atoms, 28 k-points, bands at 26 k-points) to 90 s (60 atoms, 9 k-points, bands at 16 k-points) on 16 vCPUs (AMD EPYC), summing to 3.7 min.", "r²SCAN single point with band energies, 2 runs (5 atoms, bands at 1 k-point): 5 s (75 k-points) and 6 s (196 k-points) on 4 vCPUs (AMD EPYC).", "HSE06 single point with band energies (5 atoms, 196 k-points, bands at 2 k-points): 28 s on 16 vCPUs (AMD EPYC).", "HSE06 single point, 3 runs (cell with vacuum): from 42 s (20 atoms, 12 k-points) to 81 s (25 atoms, 16 k-points) on 16 vCPUs (AMD EPYC), summing to 3.3 min.", "Together these used 7.8 vCPU-hours.", "These runs were for 5 cuts of its faces together."]}}